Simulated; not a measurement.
{"formula": "Ba2SiS8O28", "space_group": "P2_1/c", "property": "spin–orbit splittings at the band edges", "method": {"name": "r²SCAN with spin–orbit coupling", "program": "dft", "known_error": "In our tests on 11 semiconductors with no atom heavier than tellurium, r²SCAN's split-off energies were typically 5% under the measured ones (in Carrier and Wei, arXiv:cond-mat/0403409), while its gaps are usually too narrow, and its spin splittings have had only one test against measurement (Sakano et al., arXiv:1205.3005)."}, "notes": ["The bands, and so the gap, were made self-consistent with spin–orbit coupling, with no atom moved.", "The crystal has an inversion, which with time reversal keeps every level twofold, so no band's spins are split.", "The remaining notes are on the crystal's structure and ground state.", "The gap in r²SCAN is typically 20 to 30% too narrow, by our tests."], "structure": {"cell": {"a": 7.335, "b": 13.597, "c": 13.617, "beta": 114.26}, "sites": [["Ba", "4e", 0.3476, 0.1396, 0.659], ["Si", "2a", 0, 0, 0], ["S", "4e", 0.1222, 0.7082, 0.5812], ["S", "4e", 0.19, 0.5323, 0.892], ["S", "4e", 0.2565, 0.0753, 0.2231], ["S", "4e", 0.2594, 0.1413, 0.9406], ["O", "4e", 0.0217, 0.0497, 0.6573], ["O", "4e", 0.0385, 0.7129, 0.0074], ["O", "4e", 0.0359, 0.1812, 0.8655], ["O", "4e", 0.0812, 0.0188, 0.1404], ["O", "4e", 0.1284, 0.6146, 0.5232], ["O", "4e", 0.2103, 0.0726, 0.3253], ["O", "4e", 0.2188, 0.0562, 0.0004], ["O", "4e", 0.2439, 0.1776, 0.1963], ["O", "4e", 0.2678, 0.0055, 0.4999], ["O", "4e", 0.3103, 0.6049, 0.8695], ["O", "4e", 0.3053, 0.7238, 0.6725], ["O", "4e", 0.3345, 0.1087, 0.8652], ["O", "4e", 0.3657, 0.2172, 0.0141], ["O", "4e", 0.4409, 0.0262, 0.243]], "relaxed_in": "r²SCAN", "starting_structure": "a guess, made by putting other elements into another crystal's structure, and relaxing or resizing it with learned potentials"}, "values": {"r²SCAN_gap_without_the_coupling_eV": 5.94, "r²SCAN_gap_with_the_coupling_eV": 5.94, "valence_top_at": "Γ", "conduction_bottom_at": "Γ", "valence_spin_splitting_meV": 0, "valence_spin_splitting_coefficient_α_eV_Å": 0, "conduction_spin_splitting_meV": 0, "conduction_spin_splitting_coefficient_α_eV_Å": 0}, "ground_state": {"method": "r²SCAN", "program": "dft", "energy_above_hull_meV_per_atom": 0, "magnetic_order": "none"}, "notes_on_the_results": {"notes": ["Without the coupling, neither edge is a threefold level that lies clear of the other bands, so no split-off energy is given."]}, "run_times": {"this_property": ["r²SCAN+SOC single point with band energies (78 atoms, 12 k-points, with a search for the band edges over many further k-points): 3.8 min on 16 vCPUs (Intel Xeon)."]}}